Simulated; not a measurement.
{"material": "amorphous Ta₅₄Zr₃₉La₇ oxide", "family": "optical oxide films and glasses", "design": {"base": "Ta", "second": "La", "second_percent": 7, "third": "Zr", "third_percent": 39, "fourth": null, "fourth_percent": 0}, "nominal_atomic_percent": {"La": 2.16, "O": 69.09, "Ta": 16.69, "Zr": 12.06}, "method": "One cell of this glass, which learned potentials quenched from the melt and DFT then relaxed. One cell's values scatter about the glass's. Springs kept the hot anions from pairing. So fast a quench leaves more disorder than a real glass has, and the composition may really crystallise or unmix. VASP then calculated the cells in r²SCAN+rVV10 at one k-point, without spin. A cell counts as relaxed if no force is over 0.15 eV/Å. A learned potential proposes how the ions follow a strain or a field, and directions in which it slides are pinned. That can leave one cell's modulus a fifth too high. The moduli are Voigt's averages, an upper bound. Neighbours are counted within 1.32 times the cation's usual distance to its three nearest anions, and their means are over the cations. The mean bond length averages each kind of bond's median. The formation energy is from the elements' crystals and molecules, whose runs had their own cutoff and k-meshes, with no correction. The electrons' responses are plain r²SCAN's. The spectrum is of independent electrons on a finer mesh, with the empty bands raised by HSE06's shift. Tauc's line is fitted where α is 30,000 to 200,000 per cm, and no gap is given where it ends well below the cells' lowest transitions. The index is at 633 nm, from ε∞ in a finite field, with that spectrum's dispersion.", "check_against_measurements": {"summary": "Against measurements on dense films and bulk glasses of oxides and oxynitrides, this method's mean error, and its root-mean-square error in a change, were: density 1% low and 5% (45 cases); Young's modulus 18% low and 21% (29 cases); index 1% high and 3% (34 cases); dielectric constant κ 3% low and 37% (76 cases); Tauc gap 13% low and 23% (31 cases, and 1 with no value). Over amorphous materials of all sorts, they were 1% high and 2% for 50 bond lengths, and 1% high and 13% for 53 coordination numbers. No formation energy or thermal conductivity was compared.", "properties": {"density": {"bar": "met", "least_change_taken_as_resolved": "12%"}, "Young's modulus": {"bar": "missed, with an error in a change of 21% (23% among films), against a bar of 11% and 64% for predicting no change", "least_change_taken_as_resolved": "26%"}, "refractive index": {"bar": "missed, with an error in a change of 4.1% among films, against a bar of 3.5% and 19% for predicting no change", "least_change_taken_as_resolved": "7%"}, "dielectric constant κ": {"bar": "missed, with an error in a change of 37% (45% among films), against a bar of 15% and 90% for predicting no change", "least_change_taken_as_resolved": "57%"}, "Tauc gap": {"bar": "missed, with an error in a change of 23%, against a bar of 9% and 39% for predicting no change", "least_change_taken_as_resolved": "26%"}, "mean bond length": {"bar": "missed, with an error in a change of 2.7% among films, against a bar of 2% and 22% for predicting no change", "least_change_taken_as_resolved": "4%"}, "mean coordination number": {"bar": "missed, with an error in a change of 13% (15% among films), against a bar of 10% and 69% for predicting no change", "least_change_taken_as_resolved": "17%"}}}, "known_limit": "In the comparison with measurements, five of nine films with much La or Zr had a calculated κ of 1.6 to 1.8 times the measured one, though two of LaLuO₃ had a third too little. So a rise in κ that comes from adding either may not be real.", "atoms_in_the_cell": {"La": 2, "O": 67, "Ta": 16, "Zr": 12}, "density_g_per_cm3": 7.205, "youngs_modulus_gpa": 95.45, "mean_coordination": 6.233, "mean_bond_length_angstrom": 2.079, "formation_energy_ev_per_atom": -3.33, "bulk_modulus_gpa": 76.764, "shear_modulus_gpa": 36.917, "failures": [], "structure_from_the_learned_potential": {"cubic_cell_side_angstrom": 10.752, "positions_angstrom": {"La": [[0.629, 9.462, 7.721], [5.795, 8.707, 5.67]], "O": [[3.888, 9.873, 1.668], [1.083, 8.643, 4.284], [5.325, 5.51, 0.125], [7.232, 8.543, 3.725], [6.209, 4.847, 2.895], [8.308, 2.12, 5.836], [8.29, 6.99, 9.331], [3.396, 5.885, 8.913], [5.496, 3.216, 8.286], [1.069, 3.501, 0.825], [3.24, 5.093, 4.525], [6.055, 4.003, 5.674], [7.503, 2.447, 3.563], [1.898, 0.173, 3.314], [5.09, 0.172, 10.418], [6.713, 5.338, 8.341], [2.9, 0.577, 8.861], [10.492, 1.502, 3.822], [9.498, 9.973, 5.909], [3.822, 9.618, 4.485], [9.593, 2.924, 9.678], [9.566, 8.335, 0.884], [3.591, 4.444, 1.858], [10.004, 0.917, 7.74], [6.031, 2.248, 0.905], [0.338, 1.054, 1.358], [3.802, 7.216, 2.477], [7.77, 4.529, 0.012], [10.503, 3.318, 5.82], [5.613, 7.607, 9.363], [1.202, 6.894, 2.434], [3.507, 4.092, 6.896], [0.666, 10.484, 9.854], [3.288, 3.341, 9.832], [9.999, 5.67, 1.596], [6.656, 10.469, 1.984], [8.888, 4.308, 7.689], [7.377, 6.927, 1.719], [4.313, 1.422, 6.175], [6.749, 0.186, 5.752], [1.278, 9.128, 1.206], [5.57, 6.683, 4.393], [1.722, 2.396, 7.219], [0.563, 7.858, 9.652], [8.909, 4.833, 4.05], [7.008, 8.696, 0.201], [2.149, 7.593, 7.557], [8.64, 0.025, 0.016], [7.433, 1.414, 8.537], [9.424, 10.017, 2.634], [7.596, 9.663, 7.988], [1.978, 6.073, 0.041], [0.517, 3.935, 3.494], [4.435, 9.361, 7.407], [0.81, 5.834, 5.257], [2.452, 2.395, 4.4], [9.197, 3.161, 1.917], [3.182, 1.512, 1.305], [3.145, 8.692, 9.858], [10.334, 6.946, 7.511], [10.518, 5.563, 9.999], [1.553, 10.74, 5.923], [4.859, 6.722, 6.886], [9.412, 7.265, 3.741], [7.758, 6.781, 6.07], [1.007, 4.683, 7.794], [4.938, 1.333, 3.547]], "Ta": [[4.004, 7.875, 8.375], [8.648, 6.227, 7.612], [4.987, 0.724, 1.682], [10.363, 10.299, 0.642], [1.353, 6.267, 8.728], [8.31, 0.378, 6.958], [3.027, 0.547, 4.963], [0.282, 7.096, 0.666], [9.373, 2.928, 4.261], [6.832, 6.737, 10.521], [10.73, 5.94, 3.622], [7.851, 8.983, 2.029], [5.215, 4.864, 7.086], [10.125, 4.018, 0.433], [4.382, 5.648, 3.239], [3.522, 4.895, 10.752]], "Zr": [[3.561, 2.228, 8.085], [10.602, 2.856, 7.79], [1.562, 2.225, 2.485], [7.521, 6.399, 3.872], [2.532, 8.757, 2.885], [10.698, 10.2, 4.272], [2.757, 10.443, 10.624], [1.79, 4.045, 5.619], [6.914, 10.416, 9.773], [6.173, 1.987, 5.078], [7.467, 3.473, 8.991], [7.168, 3.521, 1.792]]}}, "structure_relaxed_by_dft": {"cubic_cell_side_angstrom": 10.716, "positions_angstrom": {"La": [[0.622, 9.446, 7.698], [5.786, 8.688, 5.681]], "O": [[3.893, 9.832, 1.658], [1.086, 8.591, 4.256], [5.303, 5.458, 0.159], [7.174, 8.502, 3.733], [6.173, 4.813, 2.917], [8.268, 2.122, 5.823], [8.282, 6.993, 9.328], [3.414, 5.863, 8.899], [5.484, 3.199, 8.247], [1.084, 3.519, 0.798], [3.192, 5.121, 4.508], [6.042, 4.037, 5.655], [7.483, 2.442, 3.545], [1.914, 0.17, 3.285], [5.07, 0.162, 10.372], [6.693, 5.324, 8.375], [2.87, 0.552, 8.808], [10.481, 1.503, 3.802], [9.473, 9.925, 5.869], [3.81, 9.565, 4.478], [9.554, 2.895, 9.655], [9.52, 8.311, 0.871], [3.559, 4.362, 1.88], [9.97, 0.906, 7.699], [6.025, 2.24, 0.877], [0.344, 1.075, 1.335], [3.814, 7.179, 2.382], [7.779, 4.523, 0.025], [10.461, 3.312, 5.799], [5.615, 7.602, 9.357], [1.226, 6.867, 2.421], [3.498, 4.083, 6.857], [0.644, 10.449, 9.809], [3.278, 3.307, 9.79], [9.977, 5.666, 1.592], [6.643, 10.436, 1.998], [8.845, 4.284, 7.682], [7.373, 6.863, 1.739], [4.312, 1.422, 6.154], [6.73, 0.186, 5.679], [1.247, 9.099, 1.206], [5.519, 6.667, 4.388], [1.714, 2.379, 7.181], [0.562, 7.843, 9.607], [8.893, 4.84, 4.055], [6.959, 8.646, 0.257], [2.165, 7.581, 7.532], [8.578, 10.713, 10.688], [7.389, 1.368, 8.48], [9.399, 10.0, 2.611], [7.563, 9.581, 7.897], [1.964, 6.053, 0.034], [0.517, 3.955, 3.484], [4.484, 9.379, 7.457], [0.785, 5.842, 5.266], [2.453, 2.403, 4.374], [9.178, 3.162, 1.932], [3.173, 1.496, 1.271], [3.125, 8.674, 9.859], [10.31, 6.905, 7.488], [10.474, 5.552, 9.955], [1.548, 10.705, 5.88], [4.844, 6.73, 6.886], [9.357, 7.283, 3.691], [7.712, 6.761, 6.071], [1.009, 4.661, 7.767], [4.897, 1.33, 3.536]], "Ta": [[3.996, 7.874, 8.384], [8.613, 6.203, 7.615], [5.005, 0.707, 1.672], [10.298, 10.283, 0.639], [1.352, 6.246, 8.692], [8.277, 0.373, 6.9], [3.033, 0.555, 4.926], [0.29, 7.09, 0.666], [9.356, 2.928, 4.226], [6.818, 6.685, 10.511], [10.696, 5.958, 3.62], [7.84, 8.922, 2.048], [5.19, 4.871, 7.084], [10.081, 4.015, 0.427], [4.358, 5.632, 3.221], [3.49, 4.849, 0.026]], "Zr": [[3.547, 2.211, 8.048], [10.567, 2.835, 7.763], [1.593, 2.239, 2.45], [7.478, 6.368, 3.902], [2.553, 8.715, 2.867], [10.687, 10.167, 4.251], [2.723, 10.446, 10.602], [1.773, 4.045, 5.589], [6.853, 10.293, 9.682], [6.147, 2.006, 5.063], [7.428, 3.425, 8.982], [7.139, 3.516, 1.791]]}}, "run_times": ["melt and quench on the learned potential PET-MAD-S 1.6 (with VASP's single points, to correct its pressure), 6 runs (97 to 104 atoms): 3,620 to 7,346 s each on 4 vCPUs (AMD EPYC, Intel Xeon).", "r²SCAN+rVV10 relaxation in VASP, 6 runs (97 to 104 atoms): 539 to 1,225 s each on 16 vCPUs (AMD EPYC, Intel Xeon).", "r²SCAN response to a field in VASP, 4 runs (97 to 104 atoms): 3,017 to 4,122 s each on 16 vCPUs (AMD EPYC).", "r²SCAN+rVV10 force constants in VASP, 4 runs (97 to 104 atoms): 745 to 886 s each on 16 vCPUs (AMD EPYC).", "r²SCAN+rVV10 elastic constants in VASP, 6 runs (97 to 104 atoms): 833 to 2,608 s each on 16 vCPUs (AMD EPYC, Intel Xeon).", "HSE06 levels in VASP, 4 runs (97 to 104 atoms): 352 to 576 s each on 16 vCPUs (AMD EPYC, Intel Xeon).", "r²SCAN optical spectrum in VASP, 4 runs (97 to 104 atoms): 908 to 1,410 s each on 16 vCPUs (AMD EPYC).", "r²SCAN response to a field in VASP (again, by damped steps, as the Born charges had missed their sum rule) (97 atoms): 2,423 s on 16 vCPUs (Intel Xeon)."]}